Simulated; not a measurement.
{"formula": "TiTe", "space_group": "P6_3/mmc", "property": "orbital make-up of the electronic states", "method": {"name": "r²SCAN, with Löwdin's projections of the states", "program": "our DFT code", "known_error": "In our tests on 61 crystals, our DFT code and VASP agreed within 0.05 eV on a centre and 1 point on a share nine times in ten, but another choice of orbitals often changes a share by 10 to 60% of itself, and typically moves a centre by 0.1 eV, or by 0.3 for an early metal's d and 0.7 for a metal's p."}, "notes": ["Our DFT code projects the states on free atoms' orbitals, made orthogonal by Löwdin's method, and our own script averages over energy, so counts and shares are approximate.", "A shell's centre is the mean energy of the middle 80% of its filled states, over all its element's atoms, and its marks are the means around their 10% and 90% points. Its count includes its share of the bonds, so a formally empty shell has one too.", "Energies are from the Fermi level, and states are counted down to −17 eV. A shell may have gaps between its marks, so its centre is a mean and needn't be a level. Weight in a distant band can pull a mark far out, and the centre too.", "Densities of states are of both spins, and are converged to about 5%, except beside narrow peaks and in dips. Those at the Fermi level are averaged over about 0.1 eV, so beside a steep edge they take in its tail.", "The rest of the states lies in shells that aren't named, such as most elements' outer s, or in no orbital, as between the atoms. Most metals' empty p shells aren't projected on, so their neighbours' counts and shares take in part of that weight.", "These states are calculated without spin–orbit coupling, which would split Te 5p.", "The remaining notes are on the crystal's structure and ground state.", "A real form can lie above another if it is made at high pressure or temperature. DFT can also misrank two forms, as r²SCAN puts rutile above anatase, and hcp Co above bcc."], "caution": "The crystal's structure or ground state is in some doubt; see the notes after the results.", "structure": {"cell": {"a": 3.929, "c": 6.933}, "sites": [["Ti", "2a", 0, 0, 0], ["Te", "2c", "1/3", "2/3", 0.25]], "relaxed_in": "r²SCAN", "starting_structure": "a measured one from the Crystallography Open Database"}, "values": {"filled_shells": {"Ti 3d": {"electrons_per_atom": 3.0, "centre_eV": -1.52, "lower_mark_eV": -5.0, "upper_mark_eV": -0.2}, "Te 5s": {"electrons_per_atom": 1.7, "centre_eV": -12.27, "lower_mark_eV": -12.9, "upper_mark_eV": -11.3}, "Te 5p": {"electrons_per_atom": 4.6, "centre_eV": -4.0, "lower_mark_eV": -5.7, "upper_mark_eV": -2.6}}, "states_at_the_fermi_level_per_eV_per_atom": 0.48, "mean_states_per_eV_per_atom_in_ranges_from_the_fermi_level": {"−1.5 to 0 eV": 0.67, "−0.3 to 0 eV": 1.23, "0 to 0.3 eV": 0.34, "0 to 1.5 eV": 0.75}, "shares_at_the_fermi_level_percent": {"Ti 3d": 88, "Te 5p": 9, "the rest": 3}, "states_at_the_fermi_level_per_eV_per_atom_of_its_element": {"Ti 3d": 0.84, "Te 5s": 0.004, "Te 5p": 0.084}}, "ground_state": {"method": "r²SCAN", "program": "our DFT code", "energy_above_hull_meV_per_atom": 57, "magnetic_order": "antiferromagnetic", "kind_of_order_is_decided_in_this_method": false}, "notes_on_the_results": {"notes": ["Within 1.5 eV of the Fermi level the density of states, per eV and atom and averaged over about 0.1 eV, is highest (1.46) at −0.20 eV. It stays above half of that from −0.72 to −0.03 eV. Within 1.5 eV of the Fermi level it is lowest (0.037) at −1.30 eV.", "The remaining notes are on the crystal's structure and ground state.", "Its volume ends 13% larger and its cell's c ends 8% longer than in the measured structure from which it began, which is beyond the usual error.", "Another structure of this formula, one built by analogy with a form of ZrTe, in space group Pnma, lies 15 meV per atom below the crystal.", "The magnetic order is undecided, since the states that were compared may fill their orbitals differently. Only some starts reach its moments, and DFT often gives such a metal moments that the real one lacks, so this one's may not be real.", "In its magnetic order, a distortion strains the crystal by up to 0.6%, which is averaged out in the structure that is given."]}, "run_times": {"this_property": ["Our DFT code, r²SCAN single point with density of states (8 atoms, 225 k-points, 1,700-point k-mesh for the density of states, spin-polarised): 23 s on 16 vCPUs (AMD EPYC)."]}}